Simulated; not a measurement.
{"formula": "Cs2Ni(SO4)2·6H2O", "space_group": "P2_1/c", "property": "magnetic ordering temperature, exchange couplings and magnons", "method": {"name": "r²SCAN+U (U = 2.4 eV on Ni) fit to collinear orders' energies, with a classical Monte Carlo", "program": "The DFT code and UppASD 6.0.2", "known_error": "On oxides and fluorides with a U it was mostly too low, and came within a quarter of the measured ordering temperature for 7 of 9 in our first test but only 1 of 11 in a second, where it gave 0.1 to 2 times the measured one, and it was far too high for a ferromagnetic iodide."}, "notes": ["These values belong to the calculated collinear order, which may well not be the real one, and another order would have others.", "The couplings are from the energies of collinear orders, with the relaxed crystal held. 13 runs were made, in cells of up to 124 atoms. The k-meshes have 6 to 12 points.", "The remaining notes are on the crystal's structure and ground state.", "In our tests on oxides of divalent Mn or Ni, the gap in r²SCAN with a U was mostly too narrow, by up to 1.8 eV.", "r²SCAN+U can choose the wrong magnetic order, or give one to a crystal that really has none."], "caution": "The crystal's structure or ground state is in some doubt; see the notes after the results.", "values": {"curie_temperature_K": null}, "structure": {"cell": {"a": 6.362, "b": 12.742, "c": 9.227, "beta": 106.95}, "sites": [["Cs", "4e", 0.3545, 0.1452, 0.6304], ["Ni", "2a", 0, 0, 0], ["H", "4e", 0.015, 0.681, 0.6491], ["H", "4e", 0.0735, 0.5942, 0.7744], ["H", "4e", 0.0845, 0.1282, 0.2347], ["H", "4e", 0.3145, 0.0976, 0.2079], ["H", "4e", 0.3078, 0.6384, 0.5234], ["H", "4e", 0.333, 0.5581, 0.404], ["S", "4e", 0.2588, 0.6456, 0.1037], ["O", "4e", 0.0122, 0.1071, 0.8313], ["O", "4e", 0.0586, 0.6825, 0.1412], ["O", "4e", 0.158, 0.1112, 0.158], ["O", "4e", 0.1978, 0.5782, 0.9675], ["O", "4e", 0.2942, 0.563, 0.499], ["O", "4e", 0.3864, 0.7374, 0.0786], ["O", "4e", 0.3984, 0.5836, 0.2331]], "relaxed_in": "r²SCAN+U (U = 2.4 eV on Ni)", "starting_structure": "a measured one from the Crystallography Open Database"}, "ground_state": {"method": "r²SCAN+U", "program": "dft", "energy_above_hull_meV_per_atom": 0, "magnetic_order": "ferromagnetic", "kind_of_order_is_decided_in_this_method": false}, "notes_on_the_results": {"notes": ["They are fitted to E = −Σ J e·e over pairs of unit vectors, so a positive J favours parallel spins. There are 4 couplings, out to 9.2 Å, which take in those of longer bonds. The fit misses the energies by 0.00 meV per spin, where those energies span 0.01 meV per spin. The spins are Ni 2.0 μB, by the orders' net moments.", "No coupling reaches 0.01 meV, so its spins are as good as free, and there are no values.", "The remaining notes are on the crystal's structure and ground state.", "The magnetic order is undecided, since the lowest states are too close to rank with confidence."]}, "run_times": {"this_property": ["r²SCAN+U single point, 13 runs (spin-polarised): from 14 s (62 atoms, 12 k-points) to 45 s (124 atoms, 9 k-points) on 16 vCPUs (AMD EPYC), summing to 6.4 min."]}}